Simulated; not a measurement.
{"formula": "Y5Ge6", "space_group": "Cmmm", "property": "surface energy and work function", "of": {"face": "(0 1 0)", "termination": "half a plane of Y, with Ge at 1.21 Å beneath it as cut"}, "method": {"name": "r²SCAN on a slab", "program": "dft", "known_error": "In our r²SCAN tests, work functions were 0.2 eV too low on average and up to 0.7 (37 faces of 16 crystals), and five elements' mean surface energies within 21% of measurement; compounds' are untested."}, "notes": ["The surface stress is rough: in our test on one face of a metal, it went from 0.8 to 1.9 N/m with the mesh and the thickness.", "The cut leaves half of one plane on each side, and a face that ends in a whole plane can have very different values.", "The cut breaks 35.4 Y–Ge (3.16 to 3.59 Å) and 5.9 Ge–Ge (2.43 Å) bonds per nm², for the two new faces together.", "The slab is bare and stoichiometric. A learned potential (PET-OMat) chose its cut and starting positions, from which r²SCAN relaxed it. A reconstruction may have been missed, and no other thickness was tried."], "structure": {"cell": {"a": 3.971, "b": 29.012, "c": 4.262}, "sites": [["Y", "2a", 0, 0, 0], ["Y", "4i", 0, 0.3856, 0], ["Y", "4j", 0, 0.1992, 0.5], ["Ge", "4i", 0, 0.2813, 0], ["Ge", "4j", 0, 0.0996, 0.5], ["Ge", "4j", 0, 0.4581, 0.5]], "relaxed_in": "r²SCAN", "starting_structure": "a calculated one from the Alexandria database", "slab": {"atoms": 22, "thickness_A": 14.5, "surface_cell": {"a": 4.26, "b": 7.94, "gamma": 90.0}}}, "values": {"surface_energy_J_per_m2": 0.79, "work_function_eV": 2.86, "tensile_surface_stress_averaged_over_directions_N_per_m": 0.3, "outer_atoms_move_out_from_slab_middle_A": {"Y": -0.52}}, "ground_state": {"method": "r²SCAN", "program": "dft", "energy_above_hull_meV_per_atom": 45, "magnetic_order": "none"}, "notes_on_the_results": {"notes": ["Another cut of this face gives 0.84 J/m², as the mean of its two sides."]}, "run_times": {"this_property": ["The learned potential PET-OMat, first guess at the structure, which DFT may not use (11 atoms): 12 s on 4 vCPUs (AMD EPYC).", "The learned potential PET-OMat, screening and relaxations of candidate slabs, 3 runs (at most 112 atoms): from 41 s (1 face) to 4.2 min (14 faces) on 16 vCPUs (AMD EPYC), summing to 6.2 min.", "r²SCAN relaxation in a fixed cell, 5 runs (cell with vacuum): from 31 s (22 atoms, 45 k-points, 5 steps) to 69 s (33 atoms, 30 k-points, 5 steps) on 16 vCPUs (AMD EPYC), summing to 3.9 min.", "r²SCAN single point, 9 runs: from 28 s (22 atoms, 91 k-points, cell with vacuum) to 71 s (33 atoms, 56 k-points, cell with vacuum) on 16 vCPUs (AMD EPYC), summing to 6.6 min.", "Together these used 4.5 vCPU-hours.", "These runs were for 5 cuts of its faces together."]}}